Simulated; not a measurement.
{"formula": "Sc2CoPtC", "space_group": "P4/mmm", "property": "orbital make-up of the electronic states", "method": {"name": "r²SCAN, with Löwdin's projections of the states", "program": "our DFT code", "known_error": "In our tests on 61 crystals, our DFT code and VASP agreed within 0.05 eV on a centre and 1 point on a share nine times in ten, but another choice of orbitals often changes a share by 10 to 60% of itself, and typically moves a centre by 0.1 eV, or by 0.3 for an early metal's d and 0.7 for a metal's p."}, "notes": ["Our DFT code projects the states on free atoms' orbitals, made orthogonal by Löwdin's method, and our own script averages over energy, so counts and shares are approximate.", "A shell's centre is the mean energy of the middle 80% of its filled states, over all its element's atoms, and its marks are the means around their 10% and 90% points. Its count includes its share of the bonds, so a formally empty shell has one too.", "Energies are from the Fermi level, and states are counted down to −12 eV, or −17 for Sc 3d and C 2p. A shell may have gaps between its marks, so its centre is a mean and needn't be a level. Weight in a distant band can pull a mark far out, and the centre too.", "Densities of states are of both spins, and are converged to about 5%, except beside narrow peaks and in dips. Those at the Fermi level are averaged over about 0.1 eV, so beside a steep edge they take in its tail.", "The rest of the states lies in shells that aren't named, such as most elements' outer s, or in no orbital, as between the atoms. Most metals' empty p shells aren't projected on, so their neighbours' counts and shares take in part of that weight.", "The d shell of Sc is wide enough to take in part of the neighbours' states, so its weight in the filled states and at the Fermi level can be too high.", "These states are calculated without spin–orbit coupling, which would split Pt 5d.", "The remaining notes are on the crystal's structure and ground state.", "r²SCAN puts the magnetic metals Cr, Fe and Co too low in energy beside many of their compounds, so one that has been made can seem unstable, most of all where that element is among its competing phases.", "r²SCAN can give a metal moments that are too large, or that the real one lacks, and can choose the wrong order."], "caution": "The crystal's structure or ground state is in some doubt; see the notes after the results.", "structure": {"cell": {"a": 4.526, "c": 3.621}, "sites": [["Sc", "2e", 0, 0.5, 0.5], ["Co", "1a", 0, 0, 0], ["Pt", "1c", 0.5, 0.5, 0], ["C", "1b", 0, 0, 0.5]], "relaxed_in": "r²SCAN", "starting_structure": "a calculated one from the Alexandria database"}, "values": {"filled_shells": {"Sc 3d": {"electrons_per_atom": 1.8, "centre_eV": -2.75, "lower_mark_eV": -6.2, "upper_mark_eV": -0.5}, "Co 3d": {"electrons_per_atom": 7.6, "centre_eV": -2.62, "lower_mark_eV": -4.8, "upper_mark_eV": -1.0}, "Pt 5d": {"electrons_per_atom": 9.1, "centre_eV": -3.38, "lower_mark_eV": -4.2, "upper_mark_eV": -2.1}, "C 2p": {"electrons_per_atom": 3.6, "centre_eV": -3.71, "lower_mark_eV": -5.8, "upper_mark_eV": -1.1}}, "states_at_the_fermi_level_per_eV_per_atom": 0.43, "mean_states_per_eV_per_atom_in_ranges_from_the_fermi_level": {"−1.5 to 0 eV": 0.6, "−0.3 to 0 eV": 0.42, "0 to 0.3 eV": 0.54, "0 to 1.5 eV": 0.67}, "shares_at_the_fermi_level_percent": {"Sc 3d": 34, "Co 3d": 30, "C 2p": 11, "Pt 5d": 10, "the rest": 15}, "states_at_the_fermi_level_per_eV_per_atom_of_its_element": {"Sc 3d": 0.36, "Co 3d": 0.63, "Pt 5d": 0.22, "C 2p": 0.23}}, "ground_state": {"method": "r²SCAN", "program": "our DFT code", "energy_above_hull_meV_per_atom": 51, "magnetic_order": "ferromagnetic", "kind_of_order_is_decided_in_this_method": false}, "notes_on_the_results": {"notes": ["Within 1.5 eV of the Fermi level the density of states, per eV and atom and averaged over about 0.1 eV, is highest (1.14) at the lower end of that range. Within 1.5 eV of the Fermi level it is lowest (0.39) at −0.35 eV.", "The remaining notes are on the crystal's structure and ground state.", "The magnetic order is undecided, since the lowest states are too close to rank with confidence."]}, "run_times": {"this_property": ["Our DFT code, r²SCAN single point with density of states (5 atoms, 640 k-points, 4,050-point k-mesh for the density of states, spin-polarised): 28 s on 16 vCPUs (AMD EPYC)."]}}